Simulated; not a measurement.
{"formula": "Rb3K2TlI6", "space_group": "C2/m", "property": "Bader charges", "method": {"name": "r²SCAN+rVV10, with Bader's analysis of the density", "program": "our DFT code", "known_error": "In our tests on over 100 crystals, our DFT code's and VASP's mean charges of an element differed by 0.01 e in the median, and by about 0.3 e at most, in perchlorates, where our DFT code's match a calculation with all the electrons."}, "notes": ["Sites are numbered by element in the order of the structure's list, and are given only where an element's atoms differ by 0.05 e or more.", "A Bader charge is not an oxidation state: in a salt it's usually smaller, and in an alloy it also counts how the atoms share the space.", "Our own script averages the atoms' charges, and gives any maximum of the density on a bond between two like atoms of a non-metal or metalloid to those atoms.", "The values leave out spin–orbit coupling.", "The remaining notes are on the crystal's structure and ground state.", "Without spin–orbit coupling, the gap in r²SCAN+rVV10 of a halide of Tl or Pb is typically about 10% too narrow.", "With spin–orbit coupling a gap in r²SCAN+rVV10 is usually too narrow, so it needn't be nearer the real one than the gap without."], "structure": {"cell": {"a": 22.024, "b": 5.047, "c": 10.118, "beta": 103.27}, "sites": [["Rb", "2a", 0, 0, 0], ["Rb", "4i", 0.3341, 0, 0.6653], ["K", "4i", 0.3333, 0, 0.1659], ["Tl", "2c", 0, 0, 0.5], ["I", "4i", 0.1642, 0, 0.5913], ["I", "4i", 0.1692, 0, 0.0778], ["I", "4i", 0.4969, 0, 0.2563]], "relaxed_in": "r²SCAN+rVV10", "starting_structure": "a calculated one from the Alexandria database"}, "values": {"mean_charges_e": {"Rb": 0.82, "K": 0.83, "Tl": 0.6, "I": -0.79}, "charges_of_unlike_sites_e": {"I1": -0.79, "I2": -0.83, "I3": -0.75}, "mean_basin_volumes_Å3": {"Rb": 30.4, "K": 23.2, "Tl": 34.8, "I": 61.7}}, "ground_state": {"method": "r²SCAN+rVV10", "program": "our DFT code", "energy_above_hull_meV_per_atom": 6, "magnetic_order": "none"}, "run_times": {"this_property": ["Our DFT code, r²SCAN+rVV10 single point with Bader charges (12 atoms, 80 k-points): 9 s on 16 vCPUs (AMD EPYC)."]}}